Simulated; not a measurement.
{"property": "XPS core-level shifts at a defect", "host": "zinc-blende BAs", "formula": "BAs", "space_group": "F-43m", "defect": "Be on a site of B next to Si on a site of As", "symbol": "Be_B–Si_As(0)", "charge": 0, "series": ["Core-level shifts of the host's atoms around a guest on a site of B next to Si on a site of As in zinc-blende BAs"], "method": "Every value is calculated by DFT, and not measured, in the plane-wave PAW program VASP 6.6.1. The cell has 216 sites, on a lattice from r²SCAN in our DFT code, with one mean-value k-point, a cutoff of 320 eV and the PAW files As_GW, B_GW, Be_GW and Si_GW. The start is the lowest state of this charge in an earlier search of many sites, shapes and spins, in r²SCAN and HSE06. Its relaxation is in the meta-GGA r²SCAN, as a closed shell. That state's bonds, charges and core levels are used to choose at most three atoms, within 5.5 Å of the defect. On that structure, r²SCAN, the screened hybrid HSE06 and the GGA PBEsol give each one's binding energy as the difference of two total energies (ΔSCF), without and with a whole core hole. Its electron leaves the cell, the valence electrons relax, and the atoms and the other core electrons are held. The hole has no spin, and there is no spin–orbit coupling. Such an energy holds a constant of the PAW file, so only its shift is given, from a reference in the same supercell. Our own code aligns each cell with the perfect one by its far atoms' core levels, and takes out the potential of a charged defect's images, as Kumagai and Oba's point charges (Phys. Rev. B 89, 195205) in the crystal's calculated static permittivity. The warm-ups start from neutral atoms' density, which in a charged cell draws a harmless warning from VASP's mixer (BRMIX).", "definitions": "A positive shift is to a higher binding energy. It's that between two peaks of one sample, with one Fermi level, in the limit of few defects. A defect that moves the Fermi level also moves all the peaks together, which isn't counted. A charged defect's own potential is counted, with no screening by free carriers or by a nearby defect of the other sign. The initial-state part is from the Kohn–Sham core level in the ground state, and the screening part is the rest, which is negative where the electrons screen the hole better than at the reference. The final state is the one that an SCF with a closed shell reached, and there are no satellites, widths or intensities. Few atoms lie beside a dilute defect, so a shift doesn't show that its peak could be seen. A small v is a vacancy.", "lab_check": "This method missed its lab check, whose mark was a mean miss of 25%. On 36 shifts of a host's atom with one or two known bonds changed, r²SCAN's mean miss was 0.63 eV, or 56% of the measured shifts' mean size (59% in HSE06 and 52% in PBEsol). Of the 34 that were measured at 0.3 eV or more, it gave 33 the right sign and 1 almost no shift, but it gave the smaller shift of Si–H in silicon the wrong sign. All are lines of O, C, Si, Ge or As, so no metal's line was checked, and none was measured at a lone defect in a bulk crystal. They are of the same bond at a surface, at an interface or in a film, where its strain, screening and charge differ. Our shift was too large in 13 of the 14 where our defect was charged (mostly O–H), and too small in 15 of the 22 where it was neutral. On 6 shifts between two forms of a guest, mostly in heavily doped or implanted samples, r²SCAN's mean miss was 2.55 eV (89%), with every sign right. Most of that miss is from two shifts in SiO₂ between forms of opposite charge, which it made about 2.5 times too large.", "known_error": "In our tests in r²SCAN, a cell about twice as large moved 35 shifts at 16 charged defects by a mean 0.02 eV (1.5% of their mean size) and at most 0.08, and 12 shifts at 6 neutral ones by a mean 0.04 eV (6%) and at most 0.15, at a deep defect in silicon. A cutoff of 600 eV with harder PAW files for the light elements moved 20 shifts by a mean 0.01 eV (0.7%). Like atoms' core levels in the perfect cells differ by up to 0.04 eV, and mostly by under 0.01, so a shift of under 0.1 eV means little. Searching 61 defects again, with three times the random moves, found a lower state at 7 of their 183 stable charges (4%).", "notes": ["With one k-point, atoms that should be alike beside a deep defect in silicon can differ in their places and shifts, and the most shifted of them is the one given. This host has shown the same error.", "For Be 1s, r²SCAN's initial-state shifts are rough, and so are its screening parts. The whole shifts aren't affected.", "In our tests on a few gas molecules, the frozen core of this PAW file for Si made Si 2p shifts about 10% larger than all-electron ΔSCF's in PySCF with bonds to F or Cl, and about 20% with bonds to O.", "This PAW file for As freezes the shallow 3d shell that holds the hole, which can put its shifts off, above all beside O or F. "], "lines": [{"line": "Be 1s", "atom": "Be1", "which": "the defect's own Be", "neighbours_in_r²SCAN": "3 As at 2.11 to 2.12 Å and 1 Si at 2.36 Å", "against": "the line of Be_B(-1) in the same crystal", "no_value": {"r²SCAN": "With the core hole, the far atoms feel about half of the usual charge or less, by a rough test of ours. So unless a filled defect level is only polarised, the valence band may have given the defect much of an electron, leaving a hole spread over the cell, whose energy this cell can't give."}}, {"line": "Si 2p", "atom": "Si2", "which": "the defect's own Si", "neighbours_in_r²SCAN": "3 B at 1.99 to 2.00 Å and 1 Be at 2.36 Å", "against": "the line of Si_B(+1) in the same crystal", "no_value": {"r²SCAN": "With the core hole, holes spilt into the valence band."}}, {"line": "As 3d", "atom": "As6", "which": "the As whose bonds the defect changes most, or one of several such, which is on or near a site of its own, 2.1 Å from the nearest part of the defect", "neighbours_in_r²SCAN": "3 B at 2.05 to 2.09 Å and 1 Be at 2.11 Å", "against": "the line of As in the perfect crystal", "shift_eV": {"r²SCAN": -0.66, "HSE06": -0.61, "PBEsol": -0.62}, "agreement_between_methods": "The three methods agree on the sign. They span 0.05 eV, or 8% of their mean size.", "parts_in_r²SCAN_eV": {"initial_state": -0.64, "screening": -0.02}, "alignment_and_images_included_in_r²SCAN_eV": -0.05, "reference_sites_in_r²SCAN": [{"neighbours": "4 B at 2.07 Å"}]}], "structure_in_r²SCAN": {"shape": "One Be lies on a 4-fold site of B, with 3 As at 2.11 to 2.12 Å and 1 Si at 2.36 Å. One Si lies on a 4-fold site of As, with 3 B at 1.99 to 2.00 Å and 1 Be at 2.36 Å. Those two atoms are 2.36 Å apart.", "largest_force_eV_per_Å": 0.03, "triplet_above_the_closed_shell_at_this_structure_and_k_point_eV": 0.32, "nearest_and_most_shifted_atoms": {"columns": "atom, x, y and z (Å from the defect's middle), and initial-state shift (eV; As 3d, B 1s, Be 1s and Si 2p) from its own site in the perfect crystal, or for one of the defect's own atoms from its reference", "rows": ["Be1 -0.684 -0.685 -0.674 +0.85", "Si2 0.684 0.686 0.674 -1.94", "B3 1.746 1.748 -0.636 -0.65", "B4 -0.648 1.739 1.735 -0.57", "B5 1.736 -0.648 1.734 -0.57", "As6 -1.849 -1.850 0.641 -0.64", "As7 -1.843 0.647 -1.839 -0.57", "As8 0.650 -1.843 -1.840 -0.57", "As9 2.957 0.566 2.956 +0.07", "As10 0.566 2.958 2.956 +0.07", "As11 2.963 2.964 0.563 +0.03", "B12 -0.617 -3.026 -3.024 +0.05", "B13 -3.029 -0.616 -3.025 +0.05", "B14 -3.034 -3.033 -0.611 -0.01", "As15 2.963 0.571 -1.826 -0.12", "As16 0.569 2.965 -1.826 -0.12", "B17 -0.641 -3.048 1.793 -0.17", "B18 -3.048 -0.642 1.793 -0.17"]}, "references": {"Be_B(-1)": "One Be lies on a 4-fold site of B, with 4 As at 2.13 to 2.14 Å.", "Si_B(+1)": "One Si lies on a 4-fold site of B, with 4 As at 2.28 Å."}, "primitive_cell_Å": ["2.3922 -2.3922 0.0000", "-2.3922 0.0000 -2.3922", "2.3922 2.3922 0.0000"], "supercell_matrix": [[-3, 0, 3], [-3, 0, -3], [-3, -6, -3]], "nearest_image_Å": 14.4}, "run_times": ["r²SCAN relaxation in VASP, with core levels and a triplet's single point, 3 runs (216 atoms): 427 to 1,217 s each on 16 vCPUs (AMD EPYC, Intel Xeon).", "r²SCAN relaxation of the perfect cell in VASP, with core levels (216 atoms): 388 s on 16 vCPUs (AMD EPYC).", "r²SCAN single point in VASP, and its Bader charges in critic2 (216 atoms): 219 s on 16 vCPUs (Intel Xeon).", "r²SCAN single points without a core hole and with each, in VASP, from a semilocal warm-up, 4 runs (216 atoms): 298 to 767 s each on 16 vCPUs (AMD EPYC, Intel Xeon).", "HSE06 single point without a core hole, in VASP, from a semilocal warm-up, 2 runs (216 atoms): 672 to 762 s each on 16 vCPUs (Intel Xeon).", "HSE06 single point with a core hole, in VASP, from a semilocal warm-up, 2 runs (216 atoms): 546 to 834 s each on 16 vCPUs (Intel Xeon).", "PBEsol single points without a core hole and with each, in VASP, from a semilocal warm-up, 2 runs (216 atoms): 235 to 264 s each on 16 vCPUs (Intel Xeon).", "PBEsol single point without a core hole, in VASP, from a semilocal warm-up (216 atoms): 89 s on 16 vCPUs (AMD EPYC)."]}